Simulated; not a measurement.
{"series": "A molecule breaks one of a surface atom's bonds (the etchant: F₂; the proton's relay: none; the surface: Si(100)-(2×1), with one F on each dimer atom; the site: 1; the atom's end groups at first: F; the reacting element: C; the kind of bond: one to the solid; the earlier steps' gas: F₂)", "what_changes": "the number of earlier steps on that atom, and where an atom has unlike bonds the one that breaks", "about": "These values are gathered from the members' own records, and the series may have further members that aren't given here. A pair of members is compared in the methods that have both. The methods disagree on it if two put it in opposite orders, each by more than any stated margin, and it's otherwise too close to tell if one is within that margin. Signs are counted likewise. A percentage is null where the mean size is within the margin. Agreement between methods doesn't show that they're right.", "quantities": [{"quantity": "the reaction energy, in eV", "methods_and_checks": ["Plane-wave PAW DFT on slabs in VASP 6.6.1, with no zero-point terms. A learned potential proposed the structures, r²SCAN+rVV10 converged them, and any other method is a single point on those. Where 17 saddles from the same search were set against experiments, mostly for small molecules on silicon and metals, r²SCAN+rVV10's energy from the gas was off by 0.38 eV on average (70% of their mean size), and too low in 16. Against seven measured activation energies of eliminations from silanes, halodisilanes and germanes in the gas, r²SCAN+rVV10 with zero-point terms was off by 0.18 eV on average (8%), and missed our mark on the changes between like reactions (0.28 eV off, or about 100% of their mean size). On those molecules ωB97M-V (7%) and CCSD(T) (5%) met our marks. The highest step of one atom's removal didn't predict the measured activation energies of eight whole etches of Si and SiO₂, and missed our mark. Three of those, all by halogens or their atoms, had a stage for which no path to a stable product was found, and the other five were off by 0.8 eV on average (about 80%). These checks, and any counts of repeated searches, are from calculations in our DFT code, another code. The quickest 26 of 28 steps that were searched afresh in both codes had the same sort of outcome, though in one a search found only a part of the path. Their r²SCAN+rVV10 barriers and other energies differed by a mean 0.018 eV (under 2%), and by at most 0.05 eV but for two reaction energies (0.13 and 0.28 eV), whose searches probably found different products. The other 2 weren't compared. RPBE has no dispersion term, so can put a state that dispersion binds, as it does a large adsorbed molecule, far too high. The methods' agreement is therefore also counted without it."], "members": [{"member": "0, (*Si)₂(*SiF)CF, bond to *Si (a back bond)", "note": "Its own record lists a doubt. A search for the etchant's first reaction there has a record of its own.", "r²SCAN+rVV10": -5.57, "HSE06-D3(BJ)": -5.33, "rev-vdW-DF2": -5.2, "RPBE": -4.51}, {"member": "0, (*Si)₂(*SiF)CF, bond to *SiF (a dimer bond)", "note": "Its own record lists a doubt. A search for the etchant's first reaction there has a record of its own.", "r²SCAN+rVV10": -7.18, "HSE06-D3(BJ)": -6.96, "rev-vdW-DF2": -6.72, "RPBE": -6.07}, {"member": "1, (*Si)₂CF₂, bond to *Si (a back bond)", "note": "Its own record lists a doubt. A search for the etchant's first reaction there has a record of its own. It's to the lowest product found. The first search's product gives -6.04 eV in r²SCAN+rVV10.", "r²SCAN+rVV10": -6.54, "HSE06-D3(BJ)": -6.34, "rev-vdW-DF2": -6.06, "RPBE": -5.41}, {"member": "2, (*Si)CF₃, bond to *Si (a back bond)", "note": "Its own record lists a doubt. A search for the etchant's first reaction there has a record of its own. Earlier steps left its group in a pit, and the value includes the relief of any strain there.", "r²SCAN+rVV10": -6.61, "HSE06-D3(BJ)": -6.77, "rev-vdW-DF2": -6.29, "RPBE": -6.73}], "agreement": {"margin": 0.03, "all methods but RPBE": {"on_each_member's_sign": {"agree": 4, "disagree": 0}, "on_each_pair's_order": {"agree": 6, "disagree": 0}}, "all methods": {"on_each_member's_sign": {"agree": 4, "disagree": 0}, "on_each_pair's_order": {"agree": 5, "disagree": 1}}, "HSE06-D3(BJ) against r²SCAN+rVV10": {"on_each_member's_sign": {"agree": 4, "disagree": 0}, "on_each_pair's_order": {"agree": 6, "disagree": 0}, "mean_difference": 0.125, "mean_absolute_difference_as_percent_of_the_mean_size": 3.2, "mean_absolute_difference_in_changes_between_members_as_percent_of_their_mean_size": 24.9}, "rev-vdW-DF2 against r²SCAN+rVV10": {"on_each_member's_sign": {"agree": 4, "disagree": 0}, "on_each_pair's_order": {"agree": 6, "disagree": 0}, "mean_difference": 0.408, "mean_absolute_difference_as_percent_of_the_mean_size": 6.3, "mean_absolute_difference_in_changes_between_members_as_percent_of_their_mean_size": 11.6}, "RPBE against r²SCAN+rVV10": {"on_each_member's_sign": {"agree": 4, "disagree": 0}, "on_each_pair's_order": {"agree": 5, "disagree": 1}, "mean_difference": 0.795, "mean_absolute_difference_as_percent_of_the_mean_size": 13.2, "mean_absolute_difference_in_changes_between_members_as_percent_of_their_mean_size": 77.6}}}]}